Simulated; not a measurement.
{"formula": "ZnGaAlTeSe3", "space_group": "P1", "property": "band gap under pressure", "method": {"name": "r²SCAN+rVV10, from cells of slightly less and more volume with the shape and atoms relaxed, at 0 K", "program": "dft", "known_error": "In our tests of r²SCAN on nine mostly stiff crystals without moments, the gap's dE/d ln V was on average 1.0 eV from the measured one and its dE/dP 7 meV per GPa, though a soft crystal's error per GPa can be many times that."}, "notes": ["The slopes leave out spin–orbit coupling, which can change them.", "The remaining notes are on the crystal's structure and ground state.", "The gap in r²SCAN+rVV10 is typically 20 to 30% too narrow, by our tests.", "With spin–orbit coupling a gap in r²SCAN+rVV10 is usually too narrow, so it needn't be nearer the real one than the gap without."], "caution": "Some of these results are doubtful; see the notes after them.", "values": {"gap_slope_with_pressure_meV_per_GPa": null, "gap_slope_with_log_volume_eV": null, "least_direct_gap_slope_with_log_volume_eV": null, "hydrostatic_bulk_modulus_GPa": 43.9}, "structure": {"cell": {"a": 5.646, "b": 5.669, "c": 6.771, "alpha": 113.42, "beta": 113.74, "gamma": 91.04}, "sites": [["Zn", "1a", 0, 0, 0], ["Ga", "1a", 0.2261, 0.7413, 0.4876], ["Al", "1a", 0.4832, 0.518, 0.0021], ["Te", "1a", 0.6199, 0.1418, 0.7199], ["Se", "1a", 0.1025, 0.6117, 0.7395], ["Se", "1a", 0.3775, 0.3831, 0.257], ["Se", "1a", 0.8571, 0.8846, 0.2559]], "relaxed_in": "r²SCAN+rVV10", "starting_structure": "a calculated one from the Open Quantum Materials Database"}, "ground_state": {"method": "r²SCAN+rVV10", "program": "dft", "energy_above_hull_meV_per_atom": 29, "band_gap_eV": 2.19, "band_gap_with_spin_orbit_eV": 2.08, "magnetic_order": "none"}, "notes_on_the_results": {"notes": ["With 2% less and more volume (steps of 0.02 in ln V), and the shape and atoms relaxed, the pressure changes by +0.91 and −0.84 GPa, which is a bulk modulus of 43.9 GPa. Each 1% of volume changes a by 0.34%, b by 0.38% and c by 0.25%, and the angles too.", "The r²SCAN+rVV10 gap changes by +11 meV when squeezed and by −49 meV when stretched. Those make no single slope. The squeezed side alone gives a dE/d ln V of −0.54 eV and the stretched side −2.44, and neither counts as a result.", "The least direct gap changes by +35 meV when squeezed and by −49 meV when stretched. Those make no single slope. The squeezed side alone gives a dE/d ln V of −1.76 eV and the stretched side −2.44, and neither counts as a result."]}, "run_times": {"this_property": ["r²SCAN+rVV10 relaxation in a fixed cell, 9 runs (7 atoms, 294 k-points): from 10 s (1 step) to 60 s (5 steps) on 16 vCPUs, summing to 4.8 min.", "r²SCAN+rVV10 single point with band energies, 3 runs (7 atoms, 4×4×4 k-mesh): from 7 s (bands at 119 k-points) to 11 s (bands at 106 k-points) on 16 vCPUs (AMD EPYC), summing to 26 s.", "Together these used 83 vCPU-minutes."]}}